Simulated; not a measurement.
{"formula": "CuBSe2", "space_group": "Pna2_1", "property": "point defect", "of": {"defect": "Se on B's site"}, "method": {"name": "HSE06 supercell at one k-point, with the atoms held where r²SCAN left them after a search in PBEsol, and corrected for its size", "program": "VASP 6.6.1, with our DFT code for the band gap and the permittivities, and pydefect 0.10.1 for the correction"}, "notes": ["Charges from +3 to −3 were calculated, in a supercell of 64 atoms whose images lie 11.3 Å apart. There, at one mean-value k-point, away from Γ, VASP relaxed 29 defect structures with PBEsol, and then, with r²SCAN, the best at each charge that the defect held. A relaxation stops, often at its first step in the second functional, once it is predicted to gain under 4 meV more in the first or 8 meV in the second, and that gain is counted. One that runs out of steps may have up to 50 meV left. The size correction (after Kumagai and Oba) uses a static permittivity of 9.3 to 9.8 by axis.", "VASP then ran HSE06 on six of the defect's structures and on the perfect cell, with the atoms held. Those are the states that were stable in r²SCAN or might become so, and the hybrid hasn't tested any other charge. The valence-band top is the perfect cell's highest level, moved by r²SCAN's step from its k-point to the true top, and the gap of 2.6 eV is HSE06's by our DFT code.", "Only the nearest neighbours are listed, so longer bonds may be left out.", "The remaining notes are on the crystal's structure and ground state.", "r²SCAN puts Cu's and Ag's filled d levels too high, so such a compound's gap is typically 0.6 to 1.1 eV too narrow, and can close."], "caution": "Some of these results are doubtful; see the notes after them.", "structure": {"cell": {"a": 6.137, "b": 7.381, "c": 5.986}, "sites": [["Cu", "4a", 0.0876, 0.1257, 0], ["B", "4a", 0.0647, 0.6266, 0.0084], ["Se", "4a", 0.0577, 0.6044, 0.6558], ["Se", "4a", 0.1072, 0.144, 0.607]], "relaxed_in": "r²SCAN", "starting_structure": "a calculated one from the Alexandria database"}, "values": {"host_band_gap_eV": 2.6, "stable_charges": [1, 0, -1, -3], "further_charges_may_be_stable": true, "transition_levels": [{"charges": "+1/0", "above_valence_band_eV": 0.3, "below_conduction_band_eV": 2.31}, {"charges": "0/-1", "above_valence_band_eV": 0.72, "below_conduction_band_eV": 1.89}, {"charges": "-1/-3", "above_valence_band_eV": 1.87, "below_conduction_band_eV": 0.73}]}, "ground_state": {"method": "r²SCAN", "program": "our DFT code", "energy_above_hull_meV_per_atom": 44, "magnetic_order": "none"}, "notes_on_the_results": {"notes": ["As the Fermi level rises through the gap, the defect's charge goes from +1 to 0, then −1, then −3. (+1/0) lies 0.30 eV above the valence-band top and 2.31 eV below the conduction-band bottom. (0/−1) lies 0.72 eV above the valence-band top and 1.89 eV below the conduction-band bottom. (−1/−3) lies 1.87 eV above the valence-band top and 0.73 eV below the conduction-band bottom. It takes more than one electron at once, but there the charge −2 lies 0.06 eV higher, so near that a negative U isn't shown.", "Counting from the valence-band top, the study from r²SCAN's energies, in the same gap, has (+1/0) at 0.50 eV; (0/−1) at 0.84 eV; (−1/−2) at 1.86 eV; (−2/−3) at 1.94 eV.", "At a charge of +1, it has 4 Se at 2.47 to 2.58 Å, where B had 4 Se at 2.06 to 2.12 Å. At a charge of 0, with one unpaired electron and 67% of the atoms' spin on two Se, it has 4 Se at 2.44 to 2.87 Å, where B had 4 Se at 2.06 to 2.12 Å, and lies 0.7 Å off the site. At a charge of −1, it has 3 Se at 2.36 to 2.54 Å, where B had 4 Se at 2.06 to 2.12 Å (of which 1 Se is now 3.05 Å away), and lies 0.9 Å off the site, and 2 Se atoms have moved 0.6 to 0.7 Å away from the defect's site. At a charge of −3, it has 2 Se at 2.31 to 2.68 Å and 2 Cu at 2.44 to 2.50 Å, where B had 4 Se at 2.06 to 2.12 Å (of which 2 Se are now 3.15 to 3.28 Å away), and lies 1.6 Å off the site, and one Se atom has moved 1.3 Å away from the defect's site, and two Se have formed a bond of 2.73 Å.", "HSE06 often makes so wide a gap too narrow, by a few tenths of an eV or, in the widest, by over 2 eV, so levels may lie further from one edge or both than is given, and one just inside the true gap may be missed.", "Another form of this crystal is 2 meV per atom lower, so this one may be unstable to a distortion that this supercell can't hold."], "on_the_method": {"known_error": "This sort of defect wasn't checked systematically, but donors' levels deeper than 0.1 eV were 0.3 eV from measured ones on average, and anion vacancies' 0.5 eV."}}, "run_times": {"this_property": ["Our DFT code, r²SCAN single point (16 atoms, 36 k-points): 13 s on 4 vCPUs (AMD EPYC).", "Our DFT code, HSE06 single point with band energies (16 atoms, 32 k-points, bands at 4 k-points): 2.3 min on 16 vCPUs (AMD EPYC).", "Our DFT code, r²SCAN single point with band energies (16 atoms, 64 k-points, bands at 4 k-points): 21 s on 4 vCPUs (AMD EPYC).", "Our DFT code, r²SCAN DFPT Γ-point phonons, permittivity and Born charges with their ground state (16 atoms, 72 k-points, further k-points of its own for the field's response): 2.1 min on 16 vCPUs (AMD EPYC).", "pydefect, finite-size charge corrections, 37 runs: 2 to 3 s each on 4 vCPUs (AMD EPYC), summing to 81 s.", "Its runs, timed or not, include those on the perfect crystal, and the semilocal search for the defect's structures."]}}